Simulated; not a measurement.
{"formula": "Hf", "space_group": "P6_3/mmc", "property": "relaxed structure and ground state", "method": {"name": "vdW-DF2", "program": "VASP 6.6.1", "in_general": "The crystal is relaxed with density functional theory in VASP, a plane-wave PAW code, using vdW-DF2, a nonlocal van der Waals functional, with spin. DFT starts from a learned potential's guess (PET-MAD or PET-OMat) where that lies near the starting structure, and from the starting structure too where the guess goes far. A few collinear magnetic orders are tried wherever a moment survives, and the relaxation keeps the starting symmetry unless such an order lowers it. All this is at 0 K, for perfectly ordered crystals, without zero-point energy, spin–orbit coupling or a Hubbard U. VASP gives the energies, forces and stresses, and our own optimiser moves the atoms and the cell, with the stress corrected for the finite cutoff."}, "structure": {"cell": {"a": 3.249, "c": 5.136}, "sites": [["Hf", "2c", "1/3", "2/3", 0.25]], "relaxed_in": "vdW-DF2", "starting_structure": "a measured one from the Crystallography Open Database", "before_relaxation": {"space_group": "P6_3/mmc", "cell": {"a": 3.196, "c": 5.051}, "sites": [["Hf", "2c", "1/3", "2/3", 0.25]]}}, "values": {"volume_Å3_per_atom": 23.47, "density_g_per_cm3": 12.63, "formation_energy_eV_per_atom": 0.0, "band_gap_eV": 0.0, "magnetic_order": "none"}, "measured": ["Measured at an unlisted temperature: a = 3.196 Å and c = 5.051 Å (Russell, Journal of Applied Physics 24, 232, 1953; COD 1539076). The relaxed volume is 5.1% larger."], "notes_on_the_results": {"notes": ["Relaxed Hf: space group P6_3/mmc, 2 atoms in the primitive cell, 23.47 Å³ per atom, 12.63 g/cm³", "Neighbours: Hf has 12 Hf (6 at 3.18 and 6 at 3.25 Å) [anticuboctahedron].", "Formation energy: 0.000 eV per atom, from hcp Hf (space group P6_3/mmc).", "Magnetism: no moments. No lower state came from starting with parallel or opposed spins.", "Band gap (vdW-DF2): none, so it is a metal. The density of states at the Fermi level, averaged over about 0.1 eV, is 0.75 per eV per atom."]}, "run_times": {"this_calculation": ["VASP, vdW-DF2 single point, 6 runs (light settings): from 14 s (2 atoms, 1,152 k-points) to 83 s (4 atoms, 576 k-points, spin-polarised) on 16 vCPUs, summing to 4.0 min.", "The learned potential PET-OMat, finite-difference Hessian to precondition DFT's relaxation, 2 runs (2 atoms): 8 to 10 s each on 4 vCPUs (AMD EPYC).", "VASP, vdW-DF2 relaxation, 2 runs (2 atoms): 58 s (1,152 k-points, 4 steps) and 84 s (2,816 k-points, 3 steps) on 16 vCPUs (AMD EPYC).", "VASP, vdW-DF2 single point with band energies (2 atoms, 1,152 k-points, bands at 188 k-points): 40 s on 16 vCPUs (AMD EPYC).", "Together these used 1.9 vCPU-hours."]}}